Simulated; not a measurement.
{"formula": "Sr2AuAs", "space_group": "R-3m", "property": "spin–orbit splittings at the band edges", "method": {"name": "r²SCAN with spin–orbit coupling", "program": "dft", "known_error": "In our tests on 11 semiconductors with no atom heavier than tellurium, r²SCAN's split-off energies were typically 5% under the measured ones (in Carrier and Wei, arXiv:cond-mat/0403409), while its gaps are usually too narrow, and its spin splittings have had only one test against measurement (Sakano et al., arXiv:1205.3005)."}, "notes": ["The bands, and so the gap, were made self-consistent with spin–orbit coupling, with no atom moved.", "The crystal has an inversion, which with time reversal keeps every level twofold, so no band's spins are split.", "Coordinates of k are in the reciprocal axes of the conventional cell.", "The remaining notes are on the crystal's structure and ground state.", "With spin–orbit coupling a gap in r²SCAN+rVV10 is usually too narrow, so it needn't be nearer the real one than the gap without."], "caution": "The crystal's structure or ground state is in some doubt; see the notes after the results.", "structure": {"cell": {"a": 4.623, "c": 20.52}, "sites": [["Sr", "6c", 0, 0, 0.2417], ["Au", "3a", 0, 0, 0], ["As", "3b", 0, 0, 0.5]], "relaxed_in": "r²SCAN+rVV10", "starting_structure": "a calculated one from the Alexandria database"}, "values": {"r²SCAN_gap_without_the_coupling_eV": 0.4, "r²SCAN_gap_with_the_coupling_eV": 0.29, "valence_top_at": "zone-boundary point k = (0, 0, 1.5)", "conduction_bottom_at": "zone-boundary point k = (0.5, 0, 0.5)", "valence_split_off_energy_eV": 0.27, "valence_spin_splitting_meV": 0, "valence_spin_splitting_coefficient_α_eV_Å": 0, "conduction_spin_splitting_meV": 0, "conduction_spin_splitting_coefficient_α_eV_Å": 0}, "ground_state": {"method": "r²SCAN+rVV10", "program": "dft", "energy_above_hull_meV_per_atom": 107, "magnetic_order": "none"}, "notes_on_the_results": {"notes": ["Without the coupling, the valence edge at the zone-boundary point k = (0, 0, 1.5) has three levels within 102 meV. With it, the second pair of levels there lies 85 meV lower than the first, and the third 320 meV lower. That fits one threefold level which the crystal field has split, with a split-off energy of 266 meV, though the levels' orbitals weren't examined.", "Without the coupling, the conduction edge isn't a threefold level that lies clear of the other bands, so it gets no split-off energy.", "The remaining notes are on the crystal's structure and ground state.", "Another structure of this formula, one from the Materials Project in space group Fm-3m, lies 70 meV per atom below the crystal.", "In r²SCAN+rVV10, a gap as narrow as this crystal's is often half the real one, or less."]}, "run_times": {"this_property": ["r²SCAN single point, 2 runs (4 atoms): 4 s (108 k-points) and 7 s (320 k-points) on 4 vCPUs (Intel Xeon).", "r²SCAN single point with band energies, 2 runs (4 atoms, 196 k-points): 8 s (bands at 100 k-points) and 8 s (bands at 8 k-points) on 4 vCPUs (Intel Xeon).", "r²SCAN+SOC single point with band energies (4 atoms, 108 k-points, with a search for the band edges over many further k-points): 6 s on 16 vCPUs (Intel Xeon).", "Together these used 3.4 vCPU-minutes."]}}